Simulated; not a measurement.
{"formula": "C9H10BrIO", "space_group": "P-1", "property": "relaxed structure and formation energy", "method": {"name": "r²SCAN+rVV10", "program": "dft", "known_error": "On molecular and organic crystals with hydrogen in our tests, none with a Hubbard U, it put 14 formation energies 0.1 eV per atom below their measured enthalpies, and made volumes 5% too small, on average. Its competing phases and elements may have used any of our builds. Put on one zero, their energies agreed within 0.13 meV per atom in nine of ten, but about one magnetic run in fifty ended in another state."}, "notes": ["The values with spin–orbit coupling rest on a further run, with no atom moved. All the others leave it out.", "The hull is built from a list of measured and predicted phases of these elements, in the same method. Most of those were relaxed by a learned potential and then loosely by DFT, which in a few left the potential's cell as it was.", "The formation energy leaves out zero-point energy, which matters with so much hydrogen.", "The cohesive energy is relative to free atoms, and not to free molecules.", "An organic compound can lie far above the hull and still keep, since its bonds change only over high barriers.", "The groups are judged by their atoms' distances, and leave out bonds to metals.", "A label such as C1 counts that element's sites, in the structure's order.", "Our list of phases has no other structure of this formula, so none was compared.", "In a crystal of molecules, the gap in r²SCAN+rVV10 was typically 35 to 45% narrower than by G₀W₀ in our tests."], "values": {"formation_energy_eV_per_atom": -0.076, "energy_above_hull_meV_per_atom": 214, "cohesive_energy_eV_per_atom": 4.55, "band_gap_eV": 2.78, "gap_is_direct": false, "least_direct_gap_eV": 2.82, "density_g_per_cm3": 2.24, "volume_Å3_per_atom": 11.49, "magnetic_order": "none", "formation_energy_with_spin_orbit_eV_per_atom": -0.075, "band_gap_with_spin_orbit_eV": 2.77, "least_direct_gap_with_spin_orbit_eV": 2.81, "covalent_groups_of_non_metals_per_formula_unit": {"C9H10BrIO": 1}, "dimensions_of_bonding": 0, "is_polar": false, "nearest_neighbours_Å": {"C–H": 1.08, "C–C": 1.38, "C–O": 1.43, "O–I": 2.07, "I–Br": 2.71}, "neighbours": {"C1, C2, C3 and C4": "1 H at 1.08 to 1.09 Å and 2 C at 1.38 to 1.39 Å (C–C–C 118 to 121°)", "C5": "2 C at 1.38 and 1.39 Å (124° apart) and 1 I at 2.12 Å", "C6": "3 C (2 at 1.39 and 1 at 1.52 Å)", "C7 and C9": "3 H at 1.09 Å and 1 C at 1.52 to 1.53 Å", "C8": "1 O at 1.43 Å and 3 C (2 at 1.52 and 1 at 1.53 Å)", "H1, H2, H3, H4, H5, H6, H7, H8, H9 and H10": "1 C at 1.08 to 1.09 Å", "O": "1 C at 1.43 Å and 1 I at 2.07 Å (C–O–I 113°)", "I": "1 O at 2.07 Å, 1 C at 2.12 Å (O–I–C 80°) and 1 Br at 2.71 Å", "Br": "1 I at 2.71 Å"}, "lowest_mixture_of_other_formulas": [{"formula": "CH4", "space_group": "I-43m", "share_of_atoms": 0.398, "formation_energy_eV_per_atom": -0.258, "structure_is_from": "the Materials Project"}, {"formula": "C", "share_of_atoms": 0.33}, {"formula": "(H3O)Br", "space_group": "R3m", "share_of_atoms": 0.227, "formation_energy_eV_per_atom": -0.827, "structure_is_from": "the Materials Project"}, {"formula": "I2", "share_of_atoms": 0.045}], "energy_above_that_mixture_meV_per_atom": 214}, "measured": ["Measured at 203 K: a = 8.115 Å, b = 8.211 Å, c = 9.178 Å, α = 106.81°, β = 91.20° and γ = 114.00° (Chemical Communications, 2006; COD 7100919). The relaxed volume is 4.3% smaller. In the measured cell, the relaxed fractional coordinates put every atom but H within 0.17 Å of its measured place, and every H within 0.36 Å. A measured place of H is often rough, above all where it was found with X-rays, which hardly see H and put it too near the atom that it is bonded to.", "Measured: volume 12.00 Å³/atom (203 K, diffraction)."], "structure": {"cell": {"a": 7.931, "b": 8.353, "c": 8.993, "alpha": 106.12, "beta": 90.26, "gamma": 116.7}, "sites": [["C", "2i", 0.0102, 0.3094, 0.3586], ["C", "2i", -0.0077, 0.6365, 0.7741], ["C", "2i", 0.1044, 0.3192, 0.1054], ["C", "2i", 0.1092, 0.212, 0.3731], ["C", "2i", 0.2002, 0.2211, 0.1234], ["C", "2i", 0.2079, 0.1669, 0.2547], ["C", "2i", 0.2411, 0.9151, 0.3379], ["C", "2i", 0.3323, 0.0749, 0.2669], ["C", "2i", 0.473, 0.7753, 0.638], ["H", "2i", 0.0666, 0.658, 0.5483], ["H", "2i", 0.0714, 0.5621, 0.7857], ["H", "2i", 0.1042, 0.3596, 0.0009], ["H", "2i", 0.1122, 0.1728, 0.4779], ["H", "2i", 0.0973, 0.8136, 0.2764], ["H", "2i", 0.234, 0.9715, 0.4615], ["H", "2i", 0.3286, 0.8434, 0.3299], ["H", "2i", 0.3843, 0.8426, 0.6306], ["H", "2i", 0.4019, 0.666, 0.6935], ["H", "2i", 0.5116, 0.2919, 0.4804], ["O", "2i", 0.354, -0.0097, 0.1111], ["I", "2i", 0.3634, 0.1422, 0.9615], ["Br", "2i", 0.3275, 0.3337, 0.7754]], "relaxed_in": "r²SCAN+rVV10", "before_relaxation": {"source": "a measured one from the Crystallography Open Database", "space_group": "P-1", "cell": {"a": 8.115, "b": 8.211, "c": 9.178, "alpha": 106.81, "beta": 91.2, "gamma": 114}, "sites": [["C", "2i", 0.0002, 0.3071, 0.3456], ["C", "2i", 0.0043, 0.6401, 0.7849], ["C", "2i", 0.0964, 0.3171, 0.1001], ["C", "2i", 0.1081, 0.2182, 0.3649], ["C", "2i", 0.1987, 0.2266, 0.1216], ["C", "2i", 0.2113, 0.1746, 0.2507], ["C", "2i", 0.252, 0.9192, 0.3284], ["C", "2i", 0.338, 0.0848, 0.2671], ["C", "2i", 0.485, 0.7674, 0.6296], ["H", "2i", 0.0705, 0.6681, 0.5788], ["H", "2i", 0.0745, 0.5761, 0.7958], ["H", "2i", 0.0935, 0.3498, 0.0103], ["H", "2i", 0.1125, 0.1865, 0.455], ["H", "2i", 0.1385, 0.8262, 0.2615], ["H", "2i", 0.2274, 0.9641, 0.4317], ["H", "2i", 0.3354, 0.8621, 0.3307], ["H", "2i", 0.4001, 0.8226, 0.6268], ["H", "2i", 0.4323, 0.6632, 0.6696], ["H", "2i", 0.4908, 0.2782, 0.4738], ["O", "2i", 0.3711, 0.0069, 0.1152], ["I", "2i", 0.3626, 0.1484, 0.9663], ["Br", "2i", 0.3069, 0.3262, 0.7789]]}}, "notes_on_the_results": {"notes": ["DFT reaches this structure both by itself and after a learned potential has taken the relaxation's first steps. No distortion of lower symmetry was looked for, except any that an order of spins or orbitals brings, so the crystal may be unstable against one.", "The strongest bonds, judged by their lengths, form separate C₉H₁₀OIBr groups, and the shortest contact between those is H–H at 2.25 Å. Between atoms other than H it is O–I at 2.92 Å.", "The formation energy is relative to graphite, H₂ molecules, O₂ molecules, solid I₂ and solid Br₂.", "No moments survive from a start with parallel spins.", "The band gap is indirect, from the zone-boundary point k = (0, 0.5, −0.5) to the zone-boundary point k = (0.5, −0.5, 0). The least direct gap lies at a point near k = (0.2, 0.46, −0.32). Here k is in the reciprocal axes of the conventional cell."]}, "run_times": {"relaxation_and_ground_state": ["The learned potential PET-MAD, first guess at the structure, which DFT may not use (44 atoms): 31 s on 4 vCPUs (AMD EPYC).", "r²SCAN+rVV10 single point, 3 runs (44 atoms): from 5 s (18 k-points) to 15 s (18 k-points, spin-polarised) on 16 vCPUs (AMD EPYC), summing to 34 s.", "r²SCAN+rVV10 relaxation, 5 runs (44 atoms): from 13 s (3×3×3 k-mesh, 2 steps) to 27 s (18 k-points, 13 steps) on 16 vCPUs (AMD EPYC), summing to 96 s.", "r²SCAN+rVV10 single point with band energies, 3 runs (44 atoms, 3×3×3 k-mesh): from 11 s (bands at 30 k-points) to 19 s (bands at 107 k-points) on 16 vCPUs (AMD EPYC), summing to 47 s.", "r²SCAN+rVV10+SOC single point with band energies (44 atoms, 18 k-points, bands at 13 k-points): 23 s on 16 vCPUs (AMD EPYC).", "Together these used 55 vCPU-minutes."]}}